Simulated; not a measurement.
{"formula": "Li2U3V2O15", "space_group": "I4_1/amd", "property": "orbital make-up of the electronic states", "method": {"name": "r²SCAN, with Löwdin's projections of the states", "program": "our DFT code", "known_error": "In our tests on 61 crystals, our DFT code and VASP agreed within 0.05 eV on a centre and 1 point on a share nine times in ten, but another choice of orbitals often changes a share by 10 to 60% of itself, and typically moves a centre by 0.1 eV, or by 0.3 for an early metal's d and 0.7 for a metal's p."}, "notes": ["Our DFT code projects the states on free atoms' orbitals, made orthogonal by Löwdin's method, and our own script averages over energy, so counts and shares are approximate.", "A shell's centre is the mean energy of the middle 80% of its filled states, over all its element's atoms, and its marks are the means around their 10% and 90% points. Its count includes its share of the bonds, so a formally empty shell has one too.", "What a shell has below the lowest energy that is counted, as in the 2s bands of N, O and F, is left out, so its count can be short.", "Energies are from the valence-band top, and states are counted down to −12 eV. A shell may have gaps between its marks, so its centre is a mean and needn't be a level. Weight in a distant band can pull a mark far out, and the centre too.", "In reality the 5f states of U are much changed by spin–orbit coupling and by correlation, which are left out, so their figures are only a rough guide.", "The shares of the highest filled and the lowest empty state are means over any states that are degenerate with them. Those within 0.3 eV can differ, since a flatter band nearby can outweigh that state.", "The rest of the states lies in shells that aren't named, such as most elements' outer s, or in no orbital, as between the atoms. Most metals' empty p shells aren't projected on, so their neighbours' counts and shares take in part of that weight.", "The d shell of U is wide enough to take in part of the neighbours' states, so its weight in the filled states can be too high.", "The remaining notes are on the crystal's structure and ground state.", "Where empty 5f levels set the gap, that in r²SCAN can be far narrower than a hybrid functional's, and we haven't tested it against measurement.", "With spin–orbit coupling a gap in r²SCAN is usually too narrow, so it needn't be nearer the real one than the gap without."], "caution": "The crystal's structure or ground state is in some doubt; see the notes after the results.", "structure": {"origin_choice": 2, "cell": {"a": 7.36, "c": 24.672}, "sites": [["Li", "8e", 0, 0.25, 0.0307], ["U", "4a", 0, 0.75, 0.125], ["U", "8e", 0, 0.25, 0.2895], ["V", "8e", 0, 0.25, 0.1568], ["O", "4b", 0, 0.25, 0.375], ["O", "8e", 0, 0.25, 0.8017], ["O", "16h", 0, 0.0049, 0.2875], ["O", "16h", 0, 0.059, 0.1178], ["O", "16h", 0, 0.0737, 0.548]], "relaxed_in": "r²SCAN", "starting_structure": "a calculated one from the Materials Project"}, "values": {"filled_shells": {"U 6d": {"electrons_per_atom": 1.6, "centre_eV": -2.98, "lower_mark_eV": -4.0, "upper_mark_eV": -1.6}, "U 5f": {"electrons_per_atom": 2.6, "centre_eV": -1.58, "lower_mark_eV": -2.9, "upper_mark_eV": -0.2}, "V 3d": {"electrons_per_atom": 2.9, "centre_eV": -3.15, "lower_mark_eV": -4.1, "upper_mark_eV": -1.8}, "O 2p": {"electrons_per_atom": 4.6, "centre_eV": -2.11, "lower_mark_eV": -3.7, "upper_mark_eV": -0.5}}, "shares_within_0.3_eV_of_the_valence_band_top_percent": {"O 2p": 69, "U 5f": 21, "U 6d": 2, "V 3d": 1, "the rest": 7}, "shares_within_0.3_eV_of_the_conduction_band_bottom_percent": {"U 5f": 92, "V 3d": 4, "O 2p": 2, "the rest": 1}, "shares_of_the_highest_filled_state_percent": {"O 2p": 68, "U 5f": 22, "U 6d": 1, "V 3d": 1, "the rest": 8}, "shares_of_the_lowest_empty_state_percent": {"U 5f": 98, "V 3d": 1}}, "ground_state": {"method": "r²SCAN", "program": "our DFT code", "energy_above_hull_meV_per_atom": 0, "magnetic_order": "none"}, "notes_on_the_results": {"notes": ["The remaining notes are on the crystal's structure and ground state.", "The ground state's band edges weren't searched for again with spin–orbit coupling, so its gap with that may be too wide."]}, "run_times": {"this_property": ["Our DFT code, r²SCAN single point with density of states (44 atoms, 4×4×4 k-mesh, 8×8×8 k-mesh for the density of states): 1.8 min on 16 vCPUs (AMD EPYC)."]}}